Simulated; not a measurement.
{"formula": "Ca2AgN", "space_group": "R3m", "property": "optical response and colour of a metal", "method": {"name": "r²SCAN", "program": "dft", "known_error": "In our tests on 21 metals, its reflectance near 633 nm missed the measured one by 4 percentage points in the median, but by 19 to 28 in copper, TiN and AuAl₂, and in an earlier test by 38 in VN."}, "notes": ["The spectrum is that of independent particles, without local fields or spin–orbit coupling. The free electrons' damping isn't calculated, but taken as 0.1 eV. The transitions between bands are smeared by 0.1 eV, and their lifetimes, which would smooth peaks and dips, are left out.", "A reflectance is a flat surface's at normal incidence, and the colour is that of its mirror reflection in daylight. They and ε are means over polarisations. The film is free-standing and has that mean ε, and the sunlight is AM1.5G. The sphere is far smaller than the wavelength, and a value for a range is a mean over photon energy. The dip is the lowest clear local minimum from 390 to 750 nm, and its place is only rough.", "r²SCAN puts the filled d bands of Ag too high, so any transitions from them begin too low, in a true metal by some tenths of an eV."], "caution": "Some of these results are doubtful; see the notes after them.", "values": {"unscreened_plasma_energy_of_free_electrons_eV": null, "polarisation_of_plasmon_and_onset": "none, as they are those of the mean ε", "lowest_plasmon_eV": null, "interband_onset_eV": 0.32, "reflectance_percent": {"450 nm": 41, "550 nm": 41, "633 nm": 45, "650 nm": 46}, "permittivity_at_633_nm": {"ε1": 5.6, "ε2": 5.1}, "dip_in_reflectance": {"wavelength_nm": 400, "reflectance_percent": 34}, "interband_ε2": {"0.5 eV": 20, "0.75 eV": 36, "1 eV": 39, "1.25 eV": 13, "1.5 eV": 5.8, "2 eV": 5.6, "3 eV": 8.1, "5 eV": 2.6}, "colour_CIELAB": {"L*": 70, "a*": 3, "b*": 3, "C*": 4}, "sunlight_absorbed_by_an_opaque_piece_percent": 51, "daylight_through_a_10_nm_film_percent": 45, "width_of_hyperbolic_range_eV": 0.51, "absorption_of_a_small_sphere_in_water_um2_per_um3": {"400 to 700 nm": 28, "700 to 1350 nm": 6.4}, "mean_interband_ε2_from_800_to_2500_nm": 25}, "structure": {"cell": {"a": 3.597, "c": 21.993}, "sites": [["Ca", "3a", 0, 0, 0], ["Ca", "3a", 0, 0, 0.2203], ["Ag", "3a", 0, 0, 0.4437], ["N", "3a", 0, 0, 0.6092]], "relaxed_in": "r²SCAN", "starting_structure": "a calculated one from the Alexandria database"}, "ground_state": {"method": "r²SCAN", "program": "dft", "energy_above_hull_meV_per_atom": 53, "magnetic_order": "none"}, "notes_on_the_results": {"notes": ["In this method it is a semimetal, whose few free carriers depend on how the Fermi level is smeared. Their plasma energy comes out about 1.3 eV (1.5 across c and 1.1 along c), which is too rough to count as a value, and the plasmon gets none either.", "Up to 8 eV, the mean ε₂ of the transitions between bands has local peaks of 43 at 0.9 eV, 15 at 2.7 eV and 3.5 at 6.5 eV. It first reaches 1 at 0.32 eV.", "At 633 nm, by axis, ε is −2.6 + 5.2i across c and 22 + 4.9i along c. Depending on the polarisation, it reflects 45% across c and 43% along c, a contrast of 3 points by the unrounded values.", "Between 0.5 and 5 eV, a small sphere of it in water absorbs with its most prominent peak at 3.97 eV, where its cross-section for each volume is 114 μm² per μm³ and ε is −3.0 + 1.8i for the polarisation that absorbs most. The sphere's plasmon needs ε₁ near −3.5 and a small ε₂.", "From 1.20 eV to 1.71 eV the crystal is hyperbolic: ε₁ is negative for one polarisation and positive for another, and in both larger in size than ε₂. The loss matters least at 1.40 eV, where ε is −14 + 11i across c and 13 + 0.80i along c. Its lower end is set by the negative ε₁, and just beyond it ε is −25 + 26i across c. Its upper end is set by the negative ε₁, and just beyond it ε is −5.9 + 5.9i across c.", "The remaining notes are on the crystal's structure and ground state.", "The crystal lies 53 meV per atom above another structure of this formula, one built by analogy with a form of Ca₂AuN, in space group Cmcm.", "The ground state's bands, in r²SCAN, touch or overlap only slightly, and that functional can close a real gap."]}, "run_times": {"this_property": ["r²SCAN single point with independent-particle optics (4 atoms, 722 k-points, 361-point k-mesh for the optics, 58 bands, k·p interpolation between the k-points): 31 s on 4 vCPUs (Intel Xeon)."]}}